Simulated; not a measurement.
{"formula": "HfGeTe", "space_group": "P4/nmm", "property": "one free layer's structure and bands, and the energy to peel it off the crystal", "method": {"name": "r²SCAN+rVV10", "program": "our DFT code", "known_error": "In our tests its exfoliation energies lay within the wide scatter of measurements for three crystals and 35% under the one measurement for a fourth, and of gapless layers only graphene has been compared, whose work function it put 0.3 eV too low."}, "notes": ["The layer's values leave out spin–orbit coupling.", "The shortest contact between the crystal's layers is Te–Te.", "The layer was relaxed with about 14 Å of vacuum between its images, keeping its symmetry, and wasn't tested for distortions or unstable vibrations. Its cell is converged to about 0.3% by its stress, with any steps made between relaxations in fixed cells.", "The space group and the ground state are the bulk crystal's, as are the sizes of the errors in the later notes, though their warnings about the method hold for the layer too."], "values": {"exfoliation_energy_meV_per_Å2": 27.2, "exfoliation_energy_meV_per_atom": 63, "layer_band_gap_eV": 0.0, "layer_states_at_fermi_level_per_eV_per_atom": 0.22, "layer_work_function_eV": 4.72, "layer_magnetic_order": "none", "layer_thickness_between_outermost_nuclei_Å": 6.95, "layer_strain_when_freed_percent": -0.3, "layer_spacing_in_the_crystal_Å": 9.91, "shortest_contact_between_layers_Å": 4.01}, "structure": {"free_layer": {"layer_group_in_its_standard_setting": "p4/nmm", "cell": {"a": 3.71, "b": 3.71, "gamma": 90.0}, "columns": ["element", "x", "y", "height_Å"], "atoms": [["Hf", 0.5, 0.5, -2.122], ["Hf", 0.0, 0.0, 2.122], ["Ge", 0.0, 0.5, 0.0], ["Ge", 0.5, 0.0, 0.0], ["Te", 0.0, 0.0, -3.475], ["Te", 0.5, 0.5, 3.475]], "relaxed_in": "r²SCAN+rVV10"}, "bulk_crystal": {"origin_choice": 2, "cell": {"a": 3.721, "c": 9.908}, "sites": [["Hf", "2c", 0.25, 0.25, 0.214], ["Ge", "2a", 0.75, 0.25, 0], ["Te", "2c", 0.25, 0.25, 0.6526]], "relaxed_in": "r²SCAN+rVV10", "starting_structure": "a calculated one from the Materials Project"}}, "ground_state": {"method": "r²SCAN+rVV10", "program": "our DFT code", "energy_above_hull_meV_per_atom": 0, "magnetic_order": "none"}, "repeats": [{"of": "the peeling of one layer", "report": ["VASP repeated the free layer in r²SCAN+rVV10, with its atoms where our DFT code left them, and our DFT code's figures are in brackets: it has no gap either, its highest filled level lies 4.74 eV below the vacuum's (4.72) and the exfoliation energy is 26.6 meV/Å² (27.2)."]}], "run_times": {"this_property": ["Our DFT code, r²SCAN+rVV10 single point, 5 runs (6 atoms): from 9 s (225 k-points, cell with vacuum) to 24 s (225 k-points, spin-polarised, cell with vacuum) on 4 vCPUs (AMD EPYC), summing to 78 s.", "Our DFT code, r²SCAN+rVV10 single point (6 atoms, 1,575 k-points): 19 s on 16 vCPUs (AMD EPYC).", "Our DFT code, r²SCAN+rVV10 relaxation in a fixed cell, 3 runs (6 atoms, 225 k-points, cell with vacuum): from 7 s (4 steps) to 12 s (5 steps) on 16 vCPUs (AMD EPYC), summing to 28 s.", "Our DFT code, r²SCAN+rVV10 single point with band energies, 2 runs (6 atoms, 225 k-points, cell with vacuum): 7 s (bands at 100 k-points) and 17 s (bands at 284 k-points) on 16 vCPUs (AMD EPYC).", "Our DFT code, r²SCAN+rVV10 single point with band energies, 2 runs (6 atoms, 225 k-points, cell with vacuum): 16 s (bands at 11 k-points) and 17 s (bands at 27 k-points) on 4 vCPUs (AMD EPYC).", "Together these used 26 vCPU-minutes."]}}